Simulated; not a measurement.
{"formula": "CsNbS3", "space_group": "P2_1/m", "property": "effective masses", "method": {"name": "r²SCAN+rVV10 without spin–orbit coupling or phonons, as the bare bands' conductivity masses, averaged over each edge's carriers at 300 K", "program": "The DFT code and BoltzTraP2 26.3.1", "known_error": "In our tests against HSE06 with spin–orbit coupling, r²SCAN's mean masses were 8% off for the electrons of 12 semiconductors and 13% off for the holes of nine, which were mostly too light."}, "notes": ["A carrier's mass is the harmonic mean over directions.", "The distance to the next band is the least at one k-point, among the states within 0.1 eV of the edge.", "Coordinates of k are in the reciprocal axes of the conventional cell."], "caution": "The crystal's structure or ground state is in some doubt; see the notes after the results.", "structure": {"cell": {"a": 6.589, "b": 6.617, "c": 6.65, "beta": 96.84}, "sites": [["Cs", "2e", 0.1318, 0.25, 0.3477], ["Nb", "2e", 0.5817, 0.25, 0.9464], ["S", "2e", 0.8828, 0.25, 0.8329], ["S", "4f", 0.3895, 0.5105, 0.7652]], "relaxed_in": "r²SCAN+rVV10", "starting_structure": "a calculated one from the Open Quantum Materials Database"}, "values": {"electron_mass_mₑ": 0.65, "electron_masses_by_direction_mₑ": {"along b": 0.24, "at 20° from [101]": 3.5, "at 21° from [10−1]": 6.1}, "electron_density_of_states_mass_mₑ": 1.4, "effective_density_of_conduction_states_at_300_K_per_cm3": 4.3e+19, "conduction_bottom_at": "zone-boundary point k = (0, 0, 0.5)", "distance_to_the_next_conduction_band_eV": 0.98, "hole_mass_mₑ": 1.0, "hole_masses_by_direction_mₑ": {"along b": 0.48, "at 3° from a": 1.6, "at 3° from the normal to the ab plane": 3.9}, "hole_density_of_states_mass_mₑ": 2.0, "effective_density_of_valence_states_at_300_K_per_cm3": 7.3e+19, "valence_top_at": "near k = (0.37, 0, −0.46)", "distance_to_the_next_valence_band_eV": 0.15}, "ground_state": {"method": "r²SCAN+rVV10", "program": "dft", "energy_above_hull_meV_per_atom": 8, "magnetic_order": "none"}, "notes_on_the_results": {"notes": ["The remaining notes are on the crystal's structure and ground state.", "The crystal's relaxation moved far from the starting structure.", "The crystal lies 8 meV per atom above another structure of this formula, one from Alexandria in space group Pnma.", "At its size, the gap in r²SCAN+rVV10 is typically 20 to 40% too narrow, by our tests, and can be under half the real one."]}, "run_times": {"this_property": ["r²SCAN+rVV10 single point with band energies, 6 runs (10 atoms, 90 k-points): from 9 s (bands at 63 k-points) to 18 s (bands at 320 k-points) on 16 vCPUs (Intel Xeon), summing to 84 s.", "r²SCAN+rVV10 single point with band energies (10 atoms, 90 k-points, bands at 1 k-point): 22 s on 4 vCPUs (Intel Xeon).", "BoltzTraP2, band interpolation and Boltzmann transport (10 atoms, 4 bands, 699 irreducible k-points): 17 s on 4 vCPUs (AMD EPYC).", "Together these used 25 vCPU-minutes."]}}